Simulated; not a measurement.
{"formula": "Cr2ZrSe4", "space_group": "C2/m", "property": "Bader charges", "method": {"name": "r²SCAN, with Bader's analysis of the density", "program": "our DFT code", "known_error": "In our tests on over 100 crystals, our DFT code's and VASP's mean charges of an element differed by 0.01 e in the median, and by about 0.3 e at most, in perchlorates, where our DFT code's match a calculation with all the electrons."}, "notes": ["Sites are numbered by element in the order of the structure's list, and are given only where an element's atoms differ by 0.05 e or more.", "A Bader charge is not an oxidation state: in a salt it's usually smaller, and in an alloy it also counts how the atoms share the space.", "Our own script averages the atoms' charges, and gives any maximum of the density on a bond between two like atoms of a non-metal or metalloid to those atoms.", "Electrons between the atoms, as in an electride, count as an atom's unless the density has a maximum there.", "The remaining notes are on the crystal's structure and ground state.", "Without a U, r²SCAN can turn an insulating sulfide or selenide with moments into a metal, as r²SCAN did GaV₄S₈ in our tests, though most such metals had no gap in HSE06 either.", "r²SCAN can give a metal moments that are too large, or that the real one lacks, and can choose the wrong order.", "r²SCAN puts the magnetic metals Cr, Fe and Co too low in energy beside many of their compounds, so this crystal's energy above the hull may be too high."], "values": {"mean_charges_e": {"Cr": 1.17, "Zr": 1.8, "Se": -1.03}, "charges_of_unlike_sites_e": {"Se1": -0.96, "Se2": -1.1}, "mean_basin_volumes_Å3": {"Cr": 11.4, "Zr": 14.5, "Se": 28.4}}, "structure": {"cell": {"a": 14.071, "b": 3.705, "c": 6.573, "beta": 118.25}, "sites": [["Cr", "4i", 0.2599, 0, 0.2417], ["Zr", "2a", 0, 0, 0], ["Se", "4i", 0.1293, 0, 0.8034], ["Se", "4i", 0.3635, 0, 0.6983]], "relaxed_in": "r²SCAN", "starting_structure": "a calculated one from the Open Quantum Materials Database"}, "ground_state": {"method": "r²SCAN", "program": "our DFT code", "energy_above_hull_meV_per_atom": 42, "magnetic_order": "ferromagnetic"}, "run_times": {"this_property": ["Our DFT code, r²SCAN single point with Bader charges (7 atoms, 648 k-points, spin-polarised): 19 s on 16 vCPUs (AMD EPYC)."]}}